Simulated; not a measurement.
{"formula": "Sc6CrBi2", "space_group": "P-62m", "property": "plasma frequency and Fermi velocity", "method": {"name": "r²SCAN", "program": "The DFT code and BoltzTraP2 26.3.1", "known_error": "In our tests on 28 metals, its plasma frequencies missed the measured ones by 13% in the median and were mostly too high, most of all in the magnets Fe and FeSn, at 1.7 and 2.6 times the measured."}, "notes": ["BoltzTraP2 interpolated the bands from 108 irreducible k-points. The sums over the Fermi surface are at 300 K, without spin–orbit coupling. The plasma frequency is Drude's, unscreened. All electrons are taken to have one mean free path λ, which isn't calculated. Correlations that make electrons heavier are left out.", "These are the figures of the magnetic order that is given, and can change much with that order.", "The remaining notes are on the crystal's structure and ground state.", "r²SCAN can give a metal moments that are too large, or that the real one lacks, and can choose the wrong order."], "structure": {"cell": {"a": 7.724, "c": 4.158}, "sites": [["Sc", "3f", 0.3955, 0, 0], ["Sc", "3g", 0.7656, 0, 0.5], ["Cr", "1a", 0, 0, 0], ["Bi", "2d", "1/3", "2/3", 0.5]], "relaxed_in": "r²SCAN", "starting_structure": "a calculated one from the Alexandria database"}, "values": {"plasma_frequency_eV": 1.44, "rms_fermi_velocity_1e5_m_per_s": 3.06, "resistivity_times_mean_free_path_1e-16_ohm_m2": 74.8, "lowest_plasma_frequency_eV": 1.06, "highest_plasma_frequency_eV": 2.0, "resistivity_times_mean_free_path_along_best_axis_1e-16_ohm_m2": 39.6, "resistivity_times_mean_free_path_along_worst_axis_1e-16_ohm_m2": 135, "spin_polarisation_of_current_percent": 9}, "ground_state": {"method": "r²SCAN", "program": "dft", "energy_above_hull_meV_per_atom": 0, "magnetic_order": "ferrimagnetic"}, "notes_on_the_results": {"notes": ["The plasma frequency is 1.06 eV in the ab plane and 2.00 along c, with a root mean square of 1.44.", "The resistivity times λ is 135 × 10⁻¹⁶ Ω m² in the ab plane and 39.6 along c, with a harmonic mean of 74.8.", "The mean plasma frequency is 1.07 eV for the majority spin and 0.98 eV for the minority spin, which add in squares. In these sums the two spins have 0.13 and 0.07 states per eV and atom, with root-mean-square velocities of 2.81 and 3.46 × 10⁵ m/s. With one relaxation time, the current's spin polarisation is 9%, in favour of the majority spin."]}, "run_times": {"this_property": ["r²SCAN single point with band energies, 3 runs (9 atoms, 588 k-points, spin-polarised): from 22 s (bands at 42 k-points) to 42 s (bands at 320 k-points) on 16 vCPUs (AMD EPYC), summing to 91 s.", "BoltzTraP2, band interpolation and Boltzmann transport, 2 runs (9 atoms, 11 bands): 3 s (42 irreducible k-points) and 3 s (108 irreducible k-points) on 4 vCPUs (AMD EPYC).", "Together these used 25 vCPU-minutes."]}}